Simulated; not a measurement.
{"formula": "FeAl2Se3S", "space_group": "P1", "property": "Bader charges", "method": {"name": "r²SCAN, with Bader's analysis of the density", "program": "our DFT code", "known_error": "In our tests on over 100 crystals, our DFT code's and VASP's mean charges of an element differed by 0.01 e in the median, and by about 0.3 e at most, in perchlorates, where our DFT code's match a calculation with all the electrons."}, "notes": ["A Bader charge is not an oxidation state: in a salt it's usually smaller, and in an alloy it also counts how the atoms share the space.", "Our own script averages the atoms' charges, and gives any maximum of the density on a bond between two like atoms of a non-metal or metalloid to those atoms.", "The remaining notes are on the crystal's structure and ground state.", "r²SCAN can choose the wrong magnetic order, or give one to a crystal that really has none."], "caution": "The crystal's structure or ground state is in some doubt; see the notes after the results.", "structure": {"cell": {"a": 5.559, "b": 5.622, "c": 6.581, "alpha": 115.2, "beta": 114.11, "gamma": 90.72}, "sites": [["Fe", "1a", 0, 0, 0], ["Al", "1a", 0.5156, 0.5148, 0.0051], ["Al", "1a", 0.7574, 0.269, 0.5118], ["Se", "1a", 0.1368, 0.1341, 0.7443], ["Se", "1a", 0.3894, 0.882, 0.2686], ["Se", "1a", 0.8932, 0.4051, 0.2689], ["S", "1a", 0.6382, 0.6209, 0.7582]], "relaxed_in": "r²SCAN", "starting_structure": "a calculated one from the Open Quantum Materials Database"}, "values": {"mean_charges_e": {"Fe": 1.01, "Al": 2.25, "Se": -1.35, "S": -1.46}, "mean_basin_volumes_Å3": {"Fe": 14.5, "Al": 6.0, "Se": 35.6, "S": 32.1}}, "ground_state": {"method": "r²SCAN", "program": "our DFT code", "energy_above_hull_meV_per_atom": 18, "magnetic_order": "antiferromagnetic"}, "notes_on_the_results": {"notes": ["The remaining notes are on the crystal's structure and ground state.", "Without a U, the gap in r²SCAN of a compound with moments on an open d shell can be several times too narrow."]}, "run_times": {"this_property": ["Our DFT code, r²SCAN single point with Bader charges (14 atoms, 144 k-points, spin-polarised): 2.2 min on 16 vCPUs (AMD EPYC)."]}}